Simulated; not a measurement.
{"formula": "Sc3MgN", "space_group": "Cm", "property": "electric field gradients and quadrupole couplings", "method": {"name": "r²SCAN", "program": "dft", "known_error": "In our tests on 74 crystals, none a known magnet or with a U, 83 quadrupole couplings lay typically 10% from the measured ones, but small ones can be far off, and in four salts with nearly degenerate d orbitals Fe's Mössbauer splittings were mostly 1.6 to 3 times too large."}, "notes": ["The gradients are for atoms at rest. Vzz is the tensor's principal value of largest size. A coupling is the size of eQVzz/h, for the isotope's tabulated quadrupole moment Q (Stone, IAEA, INDC(NDS)-0833, 2021). A site's number counts its element's sites in the structure's order.", "The gradients are those of the magnetic state, whose order, uneven filling of the orbitals or slight distortion can give a site a gradient or an asymmetry that the structure's symmetry forbids. Where it makes a site's atoms differ, the largest is given. An NQR line leaves out the hyperfine field of that order, which would split it.", "The remaining notes are on the crystal's structure and ground state.", "r²SCAN can give a metal moments that are too large, or that the real one lacks, and can choose the wrong order."], "caution": "Some of these results are doubtful; see the notes after them.", "structure": {"cell": {"a": 21.26, "b": 3.223, "c": 5.604, "beta": 95.06}, "sites": [["Sc", "2a", 0, 0, 0], ["Sc", "2a", 0.1139, 0, 0.7033], ["Sc", "2a", 0.3678, 0, 0.7912], ["Sc", "2a", 0.4979, 0, 0.5009], ["Sc", "2a", 0.6141, 0, 0.2087], ["Sc", "2a", 0.7456, 0, 0.5842], ["Mg", "2a", 0.2428, 0, 0.0744], ["Mg", "2a", 0.8682, 0, 0.2888], ["N", "2a", 0.0543, 0, 0.3548], ["N", "2a", 0.5562, 0, 0.8519]], "relaxed_in": "r²SCAN", "starting_structure": "a calculated one from the Alexandria database"}, "values": {"sites": {"Sc1": {"Vzz_1e21_V_per_m2": -0.69, "asymmetry": 0.3, "Vzz_axis": "at 18° to its shortest bond (to N)", "isotope": "45Sc", "quadrupole_coupling_size_MHz": 3.69, "highest_NQR_line_MHz": 0.784}, "Sc2": {"Vzz_1e21_V_per_m2": -0.74, "asymmetry": 0.16, "Vzz_axis": "at 48° to its shortest bond (to N)", "isotope": "45Sc", "quadrupole_coupling_size_MHz": 3.94, "highest_NQR_line_MHz": 0.842}, "Sc3": {"Vzz_1e21_V_per_m2": 1.48, "asymmetry": 0.3, "Vzz_axis": "at 87° to its shortest bond (to Sc)", "isotope": "45Sc", "quadrupole_coupling_size_MHz": 7.89, "highest_NQR_line_MHz": 1.67}, "Sc4": {"Vzz_1e21_V_per_m2": 1.05, "asymmetry": 0.19, "Vzz_axis": "at 74° to its shortest bond (to N)", "isotope": "45Sc", "quadrupole_coupling_size_MHz": 5.57, "highest_NQR_line_MHz": 1.19}, "Sc5": {"Vzz_1e21_V_per_m2": 0.42, "asymmetry": 0.98, "isotope": "45Sc", "quadrupole_coupling_size_MHz": 2.25, "highest_NQR_line_MHz": 0.433}, "Sc6": {"Vzz_1e21_V_per_m2": 1.33, "asymmetry": 0.17, "Vzz_axis": "at 33° to its shortest bond (to Mg)", "isotope": "45Sc", "quadrupole_coupling_size_MHz": 7.08, "highest_NQR_line_MHz": 1.51}, "Mg1": {"Vzz_1e21_V_per_m2": -1.12, "asymmetry": 0.69, "isotope": "25Mg", "quadrupole_coupling_size_MHz": 5.38, "highest_NQR_line_MHz": 1.5}, "Mg2": {"Vzz_1e21_V_per_m2": -0.99, "asymmetry": 0.43, "isotope": "25Mg", "quadrupole_coupling_size_MHz": 4.78, "highest_NQR_line_MHz": 1.39}, "N1": {"Vzz_1e21_V_per_m2": 0.54, "asymmetry": 0.45, "isotope": "14N", "quadrupole_coupling_size_MHz": 0.266, "highest_NQR_line_MHz": 0.229}, "N2": {"Vzz_1e21_V_per_m2": 0.65, "asymmetry": 0.52, "isotope": "14N", "quadrupole_coupling_size_MHz": 0.321, "highest_NQR_line_MHz": 0.282}}}, "ground_state": {"method": "r²SCAN", "program": "dft", "energy_above_hull_meV_per_atom": 74, "magnetic_order": "antiferromagnetic", "kind_of_order_is_decided_in_this_method": false}, "notes_on_the_results": {"notes": ["At Mg1, Mg2, N1 and N2, a coarser mesh of k-points may change the gradient by up to a quarter, or by 0.04 × 10²¹ V/m² where it is small.", "Where the asymmetry is near 1, Vzz's sign and axis say little.", "The remaining notes are on the crystal's structure and ground state.", "The crystal lies 74 meV per atom above another structure of this formula, one from Alexandria in space group Pm-3m.", "The magnetic order is undecided, since the lowest states are too close to rank with confidence."]}, "run_times": {"this_property": ["r²SCAN single point with electric field gradients, with its SCF unconverged, 4 runs (20 atoms, spin-polarised): from 12 min (300 k-points) to 25 min (640 k-points) on 16 vCPUs, summing to 83 min.", "r²SCAN single point with electric field gradients, 2 runs (20 atoms, spin-polarised): 8.1 min (300 k-points) and 15 min (640 k-points) on 32 vCPUs (Intel Xeon).", "Together these used 35 vCPU-hours."]}}